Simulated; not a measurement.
{"formula": "Cs3SmU2S6", "space_group": "C2/m", "property": "magnetic ground state among collinear orders", "method": {"name": "r²SCAN+rVV10", "program": "our DFT code", "known_error": "On compounds of Ce, Yb and the actinides in our tests, it told rightly whether a magnet has a net moment or is an antiferromagnet in 29 of 41, and gave moments to 30 of 43 that have no magnetic order. Its competing phases and elements may have used any of our builds. Put on one zero, their energies agreed within 0.13 meV per atom in nine of ten, but about one magnetic run in fifty ended in another state."}, "notes": ["The moments are spins alone, and a site's is that within a sphere whose radius is about 0.4 of its atom's shortest bond.", "The values with spin–orbit coupling rest on a further run, with no atom moved and the spins started along c. All the others leave it out. That run, and the one without it on the same k-points, are VASP's in r²SCAN, since our DFT code can't add it with our PAW files that hold 4f electrons in the core. VASP's hold them there too. A small change in an actinide's spin doesn't show that the coupling matters little.", "The polarisation is averaged over about 0.1 eV.", "Sm is calculated as trivalent, with its 4f electrons held in the core, so their moment and levels are left out. Its PAW file is pslibrary's, regenerated with an added f projector that was set by agreement with VASP.", "A partly filled 5f shell has several states in r²SCAN, and a calculation can end in one that is up to 0.1 eV per atom above the lowest, with another gap and another ranking of the magnetic orders.", "The moments on uranium are the spins alone, without the orbital moment, which opposes the spin and is usually as large or larger. The real moments on uranium, and their order, may be quite different, or they may vanish.", "The ground state's values with spin–orbit coupling are our DFT code's without it, plus the changes that VASP finds in r²SCAN, since our DFT code can't add it with our PAW files that hold 4f electrons in the core.", "r²SCAN+rVV10 can give a metal moments that are too large, or that the real one lacks, and can choose the wrong order."], "caution": "Some of these results are doubtful; see the notes after them.", "structure": {"cell": {"a": 7.207, "b": 12.498, "c": 8.393, "beta": 106.7}, "sites": [["Cs", "2a", 0, 0, 0], ["Cs", "4g", 0, 0.3343, 0], ["Sm", "2d", 0, 0.5, 0.5], ["U", "4h", 0, 0.167, 0.5], ["S", "4i", 0.2282, 0, 0.6856], ["S", "8j", 0.2287, 0.3334, 0.6864]], "relaxed_in": "r²SCAN+rVV10", "starting_structure": "a calculated one from the Alexandria database"}, "values": {"magnetic_order_without_4f_moments": "ferromagnetic", "kind_of_order_is_decided_in_this_method": false, "net_moment_without_4f_moments_μB_per_formula_unit": 6.0, "magnetisation_without_4f_moments_T": 0.19, "site_moments_without_4f_moments_μB": {"Sm": 0.05, "U": 2.55}, "spin_polarisation_at_fermi_level_percent_without_4f_moments": 96, "whole_band_gap_of_the_insulating_spin_eV": 2.85, "with_spin_orbit": {"sizes_of_spin_moments_without_4f_moments_μB": {"U": 2.37}, "net_spin_moment_without_4f_moments_μB_per_formula_unit": 5.71}, "without_it_on_the_same_k_points": {"sizes_of_spin_moments_without_4f_moments_μB": {"U": 2.5}, "net_spin_moment_without_4f_moments_μB_per_formula_unit": 6.0}, "list_of_orders": [{"order": "parallel spins", "energy_meV_per_magnetic_atom": 0}, {"order": "spins opposed in none of the U–U pairs at 4.16 Å, none at 4.17 Å and all at 8.39 Å", "energy_meV_per_magnetic_atom": 1.0}, {"order": "spins opposed in 1/4 of the U–U pairs at 4.16 Å, half at 4.17 Å and 1/4 at 8.39 Å", "energy_meV_per_magnetic_atom": 8.3}, {"order": "spins opposed in half of the U–U pairs at 4.16 Å, none at 4.17 Å and half at 8.39 Å", "energy_meV_per_magnetic_atom": 10.2}, {"order": "spins opposed in all of the U–U pairs at 4.16 Å, none at 4.17 Å and all at 8.39 Å", "energy_meV_per_magnetic_atom": 22}]}, "ground_state": {"method": "r²SCAN+rVV10", "program": "our DFT code", "energy_above_hull_meV_per_atom": 0}, "notes_on_the_results": {"notes": ["By their coarse meshes of k-points, the list's energies can be several meV off.", "The magnetic order is undecided, since the lowest states are too close to rank with confidence. One of them has opposed spins and no net moment, and the values are for another.", "This is the lowest state found from 13 collinear starts. The list's distances and energies, per U, are from rougher runs with fewer k-points, on the structure relaxed from parallel spins. With the full k-points, and relaxed only where that promised a gain, the best other state lies 1.6 meV per U higher. The list leaves out further states, from +13.9 up.", "It is a half-metal, with its gap in the minority spin. r²SCAN puts the filled 5f levels of uranium too high and the empty ones too low, which can close a gap, and then makes its magnetic order and spin polarisation unreliable.", "The ground state's bands, in r²SCAN+rVV10, touch or overlap only slightly, and that functional can close a real gap.", "Spin–orbit coupling takes the ground state's density of states at the Fermi level from 0.18 to 0.00 per eV per atom."]}}